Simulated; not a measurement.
{"formula": "Nb3SeBr3Cl4", "space_group": "P3m1", "property": "one free layer's structure and bands, and the energy to peel it off the crystal", "method": {"name": "r²SCAN+rVV10, with HSE06 for the gap that is marked so", "program": "dft", "known_error": "In our tests its exfoliation energies lay within the wide scatter of measurements for three crystals and 35% under the one measurement for a fourth, the gaps of 11 monolayers were on average a fifth narrower than tunnelling spectra give on a substrate (which itself narrows them), and the ionisation energies of three dichalcogenides were within 0.15 eV of the usual values on a substrate, so that with the narrow gaps their affinities came out 0.4 to 0.6 eV too large, while wide-gap BN's ionisation energy was 1.5 eV too small. Those tests were all without HSE06."}, "notes": ["A layer's two faces differ, and the crystal's layers all point one way, so the free layer's energy includes that of the field across it, which the crystal lacks.", "The layer is polar, so its ionisation energies and affinities are for its lower face and then its upper one, by the heights in its structure.", "The layer's values leave out spin–orbit coupling.", "The shortest contact between the crystal's layers is Se–Cl.", "The layer was relaxed with about 14 Å of vacuum between its images, keeping its symmetry, and wasn't tested for distortions or unstable vibrations. Its cell is converged to about 0.3% by its stress, with any steps made between relaxations in fixed cells.", "The space group and the ground state are the bulk crystal's, as are the sizes of the errors in the later notes, though their warnings about the method hold for the layer too."], "caution": "Some of these results are doubtful; see the notes after them.", "values": {"exfoliation_energy_meV_per_Å2": 15.2, "exfoliation_energy_meV_per_atom": 58, "layer_band_gap_eV": 1.08, "layer_gap_is_direct": true, "layer_valence_top_at": "M", "layer_conduction_bottom_at": "M", "layer_band_gap_hse06_eV": 1.76, "layer_ionisation_energy_eV": [5.91, 5.53], "layer_electron_affinity_eV": [4.83, 4.45], "layer_step_in_vacuum_level_eV": 0.38, "layer_magnetic_order": "none", "layer_thickness_between_outermost_nuclei_Å": 3.47, "layer_strain_when_freed_percent": 0.0, "layer_spacing_in_the_crystal_Å": 6.28, "shortest_contact_between_layers_Å": 3.48}, "structure": {"free_layer": {"layer_group_in_its_standard_setting": "p3m1", "cell": {"a": 6.987, "b": 6.987, "gamma": 120.0}, "columns": ["element", "x", "y", "height_Å"], "atoms": [["Nb", 0.273, 0.1365, 0.162], ["Nb", 0.8635, 0.1365, 0.162], ["Nb", 0.8635, 0.727, 0.162], ["Se", 0.0, 0.0, -1.733], ["Br", 0.0052, 0.5026, -1.286], ["Br", 0.4974, 0.5026, -1.286], ["Br", 0.4974, 0.9949, -1.286], ["Cl", 0.6667, 0.3333, 1.455], ["Cl", 0.1653, 0.3306, 1.733], ["Cl", 0.1653, 0.8347, 1.733], ["Cl", 0.6694, 0.8347, 1.733]], "relaxed_in": "r²SCAN+rVV10"}, "bulk_crystal": {"cell": {"a": 6.987, "c": 6.278}, "sites": [["Nb", "3d", 0.1367, 0.8633, 0], ["Se", "1a", 0, 0, 0.3], ["Br", "3d", 0.5022, 0.4978, 0.2331], ["Cl", "1b", "1/3", "2/3", 0.7935], ["Cl", "3d", 0.8334, 0.1666, 0.7525]], "relaxed_in": "r²SCAN+rVV10", "starting_structure": "a calculated one from the Open Quantum Materials Database"}}, "ground_state": {"method": "r²SCAN+rVV10", "program": "dft", "energy_above_hull_meV_per_atom": 3, "magnetic_order": "none"}, "notes_on_the_results": {"notes": ["Where the edges lie is less sure than the gap, since other valleys may come close.", "In HSE06, by the DFT code, at the same positions and without spin–orbit coupling or a dipole correction, the layer's gap is 1.76 eV, direct or nearly so. The crystal's gap in HSE06 is 1.67 eV.", "The remaining notes are on the crystal's structure and ground state.", "At its size, the gap in r²SCAN+rVV10 is typically 20 to 40% too narrow, by our tests, and can be under half the real one."]}, "run_times": {"this_property": ["r²SCAN+rVV10 single point, 6 runs (11 atoms): from 12 s to 38 s (both of those: 150 k-points) on 4 vCPUs (Intel Xeon), summing to 2.1 min.", "r²SCAN+rVV10 single point, 3 runs (11 atoms, 150 k-points): 8 to 12 s each on 16 vCPUs, summing to 31 s.", "r²SCAN+rVV10 relaxation in a fixed cell, 2 runs (11 atoms, 25 k-points, cell with vacuum): 7 s (6 steps) and 11 s (5 steps) on 16 vCPUs.", "r²SCAN+rVV10 single point with band energies, 2 runs (11 atoms, 16 k-points, cell with vacuum): 22 s (bands at 10 k-points) and 24 s (bands at 14 k-points) on 4 vCPUs (Intel Xeon).", "HSE06 single point (11 atoms, 36 k-points, cell with vacuum): 39 s on 32 vCPUs (Intel Xeon).", "HSE06 single point with band energies (11 atoms, 80 k-points, bands at 2 k-points): 52 s on 16 vCPUs (Intel Xeon).", "Together these used 59 vCPU-minutes."]}}